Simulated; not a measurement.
{"formula": "Ca2Pd2Al", "space_group": "Immm", "property": "optical response and colour of a metal", "method": {"name": "r²SCAN", "program": "dft", "known_error": "In our tests on 21 metals, its reflectance near 633 nm missed the measured one by 4 percentage points in the median, but by 19 to 28 in copper, TiN and AuAl₂, and in an earlier test by 38 in VN."}, "notes": ["The spectrum is that of independent particles, without local fields or spin–orbit coupling. The free electrons' damping isn't calculated, but taken as 0.1 eV. The transitions between bands are smeared by 0.1 eV, and their lifetimes, which would smooth peaks and dips, are left out.", "A reflectance is a flat surface's at normal incidence, and the colour is that of its mirror reflection in daylight. They and ε are means over polarisations. The film is free-standing and has that mean ε, and the sunlight is AM1.5G. The sphere is far smaller than the wavelength, and a value for a range is a mean over photon energy.", "The lowest plasmon is taken as the first energy at which ε₁ rises through zero with an ε₂ under 2, or under 5 if that zero is sharp. The strongest peak of energy loss can lie far higher. Over 8 eV ε₁ often grazes zero, so the plasmon can be many eV wide, and another zero could have counted. Its energy hasn't been tested against measurement."], "structure": {"cell": {"a": 4.142, "b": 5.758, "c": 9.119}, "sites": [["Ca", "4i", 0, 0, 0.3042], ["Pd", "4g", 0, 0.2488, 0], ["Al", "2b", 0, 0.5, 0.5]], "relaxed_in": "r²SCAN", "starting_structure": "a calculated one from the Alexandria database"}, "values": {"unscreened_plasma_energy_of_free_electrons_eV": 4.52, "least_unscreened_plasma_energy_over_polarisations_eV": 2.74, "polarisation_of_plasmon_and_onset": "along a", "lowest_plasmon_eV": 8.67, "interband_onset_eV": null, "reflectance_percent": {"450 nm": 50, "550 nm": 61, "633 nm": 62, "650 nm": 62}, "permittivity_at_633_nm": {"ε1": -7.1, "ε2": 8.9}, "interband_ε2": {"0.5 eV": 100, "0.75 eV": 47, "1 eV": 26, "1.25 eV": 16, "1.5 eV": 10, "2 eV": 8.5, "3 eV": 4.7, "5 eV": 4.3}, "plasmonic_quality_−ε1/ε2_at_633_nm": 0.79, "colour_CIELAB": {"L*": 82, "a*": -3, "b*": 10, "C*": 10}, "sunlight_absorbed_by_an_opaque_piece_percent": 34, "daylight_through_a_10_nm_film_percent": 45, "width_of_hyperbolic_range_eV": 0.0, "absorption_of_a_small_sphere_in_water_um2_per_um3": {"400 to 700 nm": 35, "700 to 1350 nm": 6.4}, "mean_interband_ε2_from_800_to_2500_nm": 34}, "ground_state": {"method": "r²SCAN", "program": "dft", "energy_above_hull_meV_per_atom": 12, "magnetic_order": "none"}, "notes_on_the_results": {"notes": ["The free electrons' plasma energy is 4.52 eV (6.4 along a, 3.5 along b and 2.7 along c). The plasmon is given for light polarised along a, where the crystal conducts best. With the transitions between bands, the lowest plasmon lies at 8.67 eV, where that polarisation's ε₁ rises through zero and ε₂, with the free electrons' part, is 1.3.", "Up to 8 eV, the mean ε₂ of the transitions between bands has a local peak of 5.9 at 4.2 eV. For light polarised along a, the ε₂ of the transitions between bands is already over 1 at 0.3 eV, the lowest energy that is looked at, so no onset is given. A clear window, in which it stays under 1 just above the plasmon, is looked for only where the plasmon lies under 5 eV.", "At 633 nm, by axis, ε is −15 + 4.8i along a, −6.3 + 13i along b and −0.20 + 9.4i along c. Depending on the polarisation, it reflects 86% along a, 58% along b and 42% along c, a contrast of 45 points by the unrounded values.", "Between 0.5 and 5 eV, a small sphere of it in water absorbs with its most prominent peak at 2.94 eV, where its cross-section for each volume is 61 μm² per μm³ and ε is −3.3 + 3.0i for the polarisation that absorbs most. By 5 eV that cross-section has risen further, to 84. The sphere's plasmon needs ε₁ near −3.5 and a small ε₂.", "From 2.77 eV to 4.41 eV, ε₁ is negative for one polarisation and positive for another, and that is the widest of several such stretches. But to count as hyperbolic it has to be larger in size than ε₂ in both, and no such range is 0.05 eV wide. Within that stretch it comes nearest at 3.88 eV, where ε is −0.93 + 4.2i along a, −3.1 + 4.4i along b and 4.2 + 6.1i along c.", "The remaining notes are on the crystal's structure and ground state.", "The crystal lies 12 meV per atom above another structure of this formula, one from the Materials Project in space group C2/c."]}, "run_times": {"this_property": ["r²SCAN single point with independent-particle optics (5 atoms, 576 k-points, 288-point k-mesh for the optics, 83 bands, k·p interpolation between the k-points): 54 s on 4 vCPUs (AMD EPYC)."]}}